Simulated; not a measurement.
{"series": "Sr on In's site in different crystals, at a charge of −1, as a scatterer of heat", "what_changes": "the host, in order of its own conductivity", "about": "These values are gathered from the members' own records, and the series may have further members that aren't given here. A pair of members is compared in the methods that have both. The methods disagree on it if two put it in opposite orders, each by more than any stated margin, and it's otherwise too close to tell if one is within that margin. Signs are counted likewise. A percentage is null where the mean size is within the margin. Agreement between methods doesn't show that they're right.", "quantities": [{"quantity": "the thermal resistivity that 1e20 defects per cm³ add at 300 K, in m K/kW", "methods_and_checks": ["Each value is from VASP's force constants in that method, our T-matrix for one defect, and phono3py's Boltzmann equation, with our own sum over the three lowest branches. HSE06 and PBEsol take part of their force constants from r²SCAN, so the three aren't independent. Scattering by free carriers is left out, and for dopants that give them the measured added resistivity is typically four times r²SCAN's. For other impurities r²SCAN's is typically off by a factor of 1.6, either way. Both missed our pass mark of 1.5. Defects nearly always lower the conductivity, so the tally of signs says little here."], "members": [{"member": "In2O3", "note": "It's at 8a (0, 0, 0).", "r²SCAN": 8.91, "HSE06": 7.38, "PBEsol": 8.79}, {"member": "ordered InGaZnO4", "r²SCAN": 2.68, "HSE06": 2.51, "PBEsol": 2.78}, {"member": "InP", "r²SCAN": 31.8, "HSE06": 27.9, "PBEsol": 37.2}], "agreement": {"all methods": {"on_each_member's_sign": {"agree": 3, "disagree": 0}, "on_each_pair's_order": {"agree": 3, "disagree": 0}}, "HSE06 against r²SCAN": {"on_each_member's_sign": {"agree": 3, "disagree": 0}, "on_each_pair's_order": {"agree": 3, "disagree": 0}, "mean_difference": -1.87, "mean_absolute_difference_as_percent_of_the_mean_size": 12.9, "mean_absolute_difference_in_changes_between_members_as_percent_of_their_mean_size": 12.8}, "PBEsol against r²SCAN": {"on_each_member's_sign": {"agree": 3, "disagree": 0}, "on_each_pair's_order": {"agree": 3, "disagree": 0}, "mean_difference": 1.79, "mean_absolute_difference_as_percent_of_the_mean_size": 13.0, "mean_absolute_difference_in_changes_between_members_as_percent_of_their_mean_size": 19.0}}}, {"quantity": "the fall in the conductivity, as a mean over directions, at 300 K with 1e20 defects per cm³, in per cent", "methods_and_checks": ["Each value is from VASP's force constants in that method, our T-matrix for one defect, and phono3py's Boltzmann equation, with our own sum over the three lowest branches. HSE06 and PBEsol take part of their force constants from r²SCAN, so the three aren't independent. Scattering by free carriers is left out, and for dopants that give them the measured added resistivity is typically four times r²SCAN's. For other impurities r²SCAN's is typically off by a factor of 1.6, either way. Both missed our pass mark of 1.5. Defects nearly always lower the conductivity, so the tally of signs says little here."], "members": [{"member": "In2O3", "note": "It's at 8a (0, 0, 0).", "r²SCAN": 10.3, "HSE06": 8.3, "PBEsol": 9.7}, {"member": "ordered InGaZnO4", "r²SCAN": 6.2, "HSE06": 6.0, "PBEsol": 6.1}, {"member": "InP", "r²SCAN": 66.8, "HSE06": 66.2, "PBEsol": 66.1}], "agreement": {"margin": 1.0, "all methods": {"on_each_member's_sign": {"agree": 3, "disagree": 0}, "on_each_pair's_order": {"agree": 3, "disagree": 0}}, "HSE06 against r²SCAN": {"on_each_member's_sign": {"agree": 3, "disagree": 0}, "on_each_pair's_order": {"agree": 3, "disagree": 0}, "mean_difference": -0.933, "mean_absolute_difference_as_percent_of_the_mean_size": 3.4, "mean_absolute_difference_in_changes_between_members_as_percent_of_their_mean_size": 3.0}, "PBEsol against r²SCAN": {"on_each_member's_sign": {"agree": 3, "disagree": 0}, "on_each_pair's_order": {"agree": 3, "disagree": 0}, "mean_difference": -0.467, "mean_absolute_difference_as_percent_of_the_mean_size": 1.7, "mean_absolute_difference_in_changes_between_members_as_percent_of_their_mean_size": 1.0}}}, {"quantity": "the guest's mean stiffness against being moved alone, as a change in per cent from that of the atom that it replaces", "methods_and_checks": ["Each value is from VASP's force constants in that method, our T-matrix for one defect, and phono3py's Boltzmann equation, with our own sum over the three lowest branches. HSE06 and PBEsol take part of their force constants from r²SCAN, so the three aren't independent. Scattering by free carriers is left out, and for dopants that give them the measured added resistivity is typically four times r²SCAN's. For other impurities r²SCAN's is typically off by a factor of 1.6, either way. Both missed our pass mark of 1.5."], "members": [{"member": "In2O3", "note": "It's at 8a (0, 0, 0).", "r²SCAN": -30.0, "HSE06": -30.0, "PBEsol": -30.0}, {"member": "ordered InGaZnO4", "r²SCAN": -29.0, "HSE06": -30.0, "PBEsol": -30.0}, {"member": "InP", "r²SCAN": -22.0, "HSE06": -23.0, "PBEsol": -23.0}], "agreement": {"margin": 2.0, "all methods": {"on_each_member's_sign": {"agree": 3, "disagree": 0}, "on_each_pair's_order": {"agree": 2, "disagree": 0, "too_close_to_tell": 1}}, "HSE06 against r²SCAN": {"on_each_member's_sign": {"agree": 3, "disagree": 0}, "on_each_pair's_order": {"agree": 2, "disagree": 0, "too_close_to_tell": 1}, "mean_difference": -0.667, "mean_absolute_difference_as_percent_of_the_mean_size": 2.5, "mean_absolute_difference_in_changes_between_members_as_percent_of_their_mean_size": 12.5}, "PBEsol against r²SCAN": {"on_each_member's_sign": {"agree": 3, "disagree": 0}, "on_each_pair's_order": {"agree": 2, "disagree": 0, "too_close_to_tell": 1}, "mean_difference": -0.667, "mean_absolute_difference_as_percent_of_the_mean_size": 2.5, "mean_absolute_difference_in_changes_between_members_as_percent_of_their_mean_size": 12.5}}}]}